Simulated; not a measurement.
{"formula": "Li2Pd(OH)6", "space_group": "P-3", "property": "relaxed structure and formation energy", "method": {"name": "r²SCAN+rVV10", "program": "dft", "known_error": "On layered crystals in our tests, it missed measured formation enthalpies by 0.08 eV per atom and volumes by 1.9% on average. Its competing phases and elements may have used any of our builds. Put on one zero, their energies agreed within 0.13 meV per atom in nine of ten, but about one magnetic run in fifty ended in another state."}, "notes": ["A learned potential took the relaxation's first steps, and DFT finished it. No distortion of lower symmetry was looked for, except any that an order of spins or orbitals brings, so the crystal may be unstable against one.", "The hull is built from a list of measured and predicted phases of these elements, in the same method. Most of those were relaxed by a learned potential and then loosely by DFT, which in a few left the potential's cell as it was.", "In our tests the cohesive energies of 22 transition metals missed by 0.4 eV per atom on average, and a compound carries its elements' errors in proportion.", "The formation energy leaves out zero-point energy, which matters with so much hydrogen.", "Our list of phases has no other structure of this formula, so none was compared.", "In our tests on compounds of Rh, Ir, Pd, Pt or Au with oxygen or a halogen, the gap in r²SCAN+rVV10 was typically 30 to 50% narrower than HSE06's, which may itself be too wide."], "values": {"formation_energy_eV_per_atom": -1.234, "energy_above_hull_meV_per_atom": 0, "cohesive_energy_eV_per_atom": 3.82, "band_gap_eV": 2.43, "gap_is_direct": false, "least_direct_gap_eV": 2.48, "density_g_per_cm3": 3.43, "volume_Å3_per_atom": 7.19, "magnetic_order": "none", "dimensions_of_bonding": 2, "is_polar": false, "nearest_neighbours_Å": {"O–H": 0.98, "Pd–O": 2.0, "Li–O": 2.03}, "neighbours": {"Li": "6 O (3 at 2.03 and 3 at 2.18 Å) [LiO₆ octahedron, angles 81 to 103°]", "Pd": "6 O at 2.00 Å [PdO₆ octahedron, angles 86 to 94°]", "O": "1 H at 0.98 Å, 1 Pd at 2.00 Å and 2 Li at 2.03 and 2.18 Å", "H": "1 O at 0.98 Å, facing 1 O at 1.91 Å (O–H···O 163°)"}, "shortest_distances_of_other_pairs_Å": {"Li–Pd": 3.05, "Li–Li": 3.07}, "lowest_mixture_of_other_formulas": [{"formula": "Li2Pd(OH)6·2H2O", "space_group": "P2_1/c", "share_of_atoms": 0.84, "formation_energy_eV_per_atom": -1.186, "structure_is_by_analogy": true}, {"formula": "Li2PdO3", "space_group": "C2/m", "share_of_atoms": 0.16, "formation_energy_eV_per_atom": -1.48, "structure_is_from": "the Materials Project"}], "energy_above_that_mixture_meV_per_atom": -1}, "structure": {"cell": {"a": 5.277, "c": 4.47}, "sites": [["Li", "2d", "1/3", "2/3", 0.0444], ["Pd", "1a", 0, 0, 0], ["O", "6g", 0.0088, 0.3228, 0.7585], ["H", "6g", 0.1433, 0.3607, 0.5924]], "relaxed_in": "r²SCAN+rVV10", "before_relaxation": {"source": "a calculated one, made by putting other elements into a structure from the Materials Project or the Crystallography Open Database and relaxing it with the learned potential PET-OMat", "space_group": "P-3", "cell": {"a": 5.375, "c": 4.548}, "sites": [["Li", "2d", "1/3", "2/3", 0.0515], ["Pd", "1a", 0, 0, 0], ["O", "6g", 0.0025, 0.317, 0.7593], ["H", "6g", 0.1345, 0.3535, 0.5932]]}}, "notes_on_the_results": {"notes": ["Through its 6 O, Li shares edges with 3 Li and 3 Pd. Through its 6 O, Pd shares edges with 6 Li.", "The strongest bonds, judged by their lengths, form layers, and the shortest contact between those is H–H at 1.85 Å. Between atoms other than H it is O–O at 2.86 Å.", "The formation energy is relative to bcc Li, fcc Pd (ferromagnetic in r²SCAN+rVV10, unlike the real metal; the moments lower that metal by about 10 meV per Pd atom), O₂ molecules and H₂ molecules.", "The relaxed crystal is itself among the listed phases, one built by analogy with a form of Li₂PtO₆H₆.", "No moments survive from a start with parallel spins.", "The band gap is indirect, from a point near k = (0.65, −0.31, 0.42) to L. The least direct gap lies at L. Here k is in the reciprocal axes of the conventional cell."]}, "run_times": {"relaxation_and_ground_state": ["The learned potential PET-MAD, first guess at the structure, which DFT may not use (15 atoms): 15 s on 4 vCPUs (AMD EPYC).", "r²SCAN+rVV10 single point (15 atoms, 96 k-points, spin-polarised): 6 s on 4 vCPUs (Intel Xeon 6975P-C).", "r²SCAN+rVV10 relaxation (15 atoms, 96 k-points, 9 steps): 22 s on 4 vCPUs (Intel Xeon Platinum 8259CL).", "r²SCAN+rVV10 relaxation (15 atoms, 384 k-points, 2 steps): 3 s on one H100 GPU.", "r²SCAN+rVV10 single point with band energies, 3 runs (15 atoms, 96 k-points): from 5 s (bands at 53 k-points) to 7 s (bands at 117 k-points) on 4 vCPUs, summing to 17 s.", "Together these used 4.0 vCPU-minutes and 3 s of an H100."]}}